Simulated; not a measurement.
{"formula": "RbTlPuCl6", "space_group": "Cc", "property": "Bader charges", "method": {"name": "r²SCAN+U (U = 1 eV on Pu), with Bader's analysis of the density", "program": "our DFT code", "known_error": "In our tests on over 100 crystals, our DFT code's and VASP's mean charges of an element differed by 0.01 e in the median, and by about 0.3 e at most, in perchlorates, where our DFT code's match a calculation with all the electrons."}, "notes": ["A Bader charge is not an oxidation state: in a salt it's usually smaller, and in an alloy it also counts how the atoms share the space.", "Our own script averages the atoms' charges, and gives any maximum of the density on a bond between two like atoms of a non-metal or metalloid to those atoms.", "The values leave out spin–orbit coupling.", "The remaining notes are on the crystal's structure and ground state.", "An order of f orbitals can distort a crystal far more here than it really does.", "r²SCAN+U can choose the wrong magnetic order, or give one to a crystal that really has none."], "caution": "The crystal's structure or ground state is in some doubt; see the notes after the results.", "values": {"mean_charges_e": {"Rb": 0.89, "Tl": 0.81, "Pu": 2.28, "Cl": -0.66}, "mean_basin_volumes_Å3": {"Rb": 29.0, "Tl": 33.2, "Pu": 17.9, "Cl": 32.9}}, "structure": {"cell": {"a": 7.368, "b": 13.053, "c": 11.57, "beta": 90.01}, "sites": [["Rb", "4a", 0, 0.1695, 0], ["Tl", "4a", 0.0064, 0.4922, 0.7263], ["Pu", "4a", 0.0038, 0.1619, 0.612], ["Cl", "4a", 0.0601, 0.0014, 0.2357], ["Cl", "4a", 0.2125, 0.2706, 0.7466], ["Cl", "4a", 0.2332, 0.285, 0.2436], ["Cl", "4a", 0.2759, 0.448, 0.9924], ["Cl", "4a", 0.2865, 0.1023, 0.4943], ["Cl", "4a", 0.4544, 0.1651, 0.0031]], "relaxed_in": "r²SCAN+U (U = 1 eV on Pu)", "starting_structure": "a calculated one from the Alexandria database"}, "ground_state": {"method": "r²SCAN+U", "program": "our DFT code", "energy_above_hull_meV_per_atom": 2, "magnetic_order": "ferromagnetic", "kind_of_order_is_decided_in_this_method": false}, "notes_on_the_results": {"notes": ["The remaining notes are on the crystal's structure and ground state.", "The crystal's relaxation moved far from the starting structure.", "The crystal's relaxation began in space group P-31c with 18 atoms in the primitive cell, and didn't keep that symmetry.", "The ground state's moments on plutonium are the spins alone, without the orbital moments that spin–orbit coupling brings. The real moments on plutonium, and their order, may be quite different, or they may vanish.", "The magnetic order is undecided, since the lowest states are too close to rank with confidence. The spins lie 7.2 Å or more apart and hardly couple, so they would be paramagnetic at all but the lowest temperatures."]}, "run_times": {"this_property": ["Our DFT code, r²SCAN+U single point with Bader charges (18 atoms, 75 k-points, spin-polarised): 2.1 min on 16 vCPUs (Intel Xeon)."]}}